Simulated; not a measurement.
{"formula": "Th2IrI2", "space_group": "C2/m", "property": "electric field gradients and quadrupole couplings", "method": {"name": "r²SCAN+rVV10", "program": "dft", "known_error": "These runs use's own PAW data, which differ from the ground state's."}, "notes": ["The gradients are for atoms at rest. Vzz is the tensor's principal value of largest size. A coupling is the size of eQVzz/h, for the isotope's tabulated quadrupole moment Q (Stone, IAEA, INDC(NDS)-0833, 2021).", "Spin–orbit coupling is left out, which can move the gradients at and beside Th, Ir and I. In our tests it moved some heavy elements' by next to nothing, and Bi's in Bi₂Se₃ by over half.", "We haven't compared a gradient at Th with measurement, so the known error doesn't cover it."], "caution": "Some of these results are doubtful; see the notes after them.", "structure": {"cell": {"a": 7.196, "b": 4.213, "c": 12.083, "beta": 113.29}, "sites": [["Th", "4i", 0.2376, 0, 0.8617], ["Ir", "2a", 0, 0, 0], ["I", "4i", 0.5662, 0, 0.3469]], "relaxed_in": "r²SCAN+rVV10", "starting_structure": "a calculated one from the Alexandria database"}, "values": {"sites": {"Th": {"Vzz_1e21_V_per_m2": -14.2, "asymmetry": 0.4, "isotope": "229Th", "quadrupole_coupling_size_MHz": 1066, "highest_NQR_line_MHz": 311}, "Ir": {"Vzz_1e21_V_per_m2": 19.6, "asymmetry": 0.95, "Vzz_axis": "at 18° to its shortest bond (to Th)", "isotope": "191Ir", "quadrupole_coupling_size_MHz": 387, "highest_NQR_line_MHz": 221}, "I": {"Vzz_1e21_V_per_m2": 3.25, "asymmetry": 0.35, "isotope": "127I", "quadrupole_coupling_size_MHz": 54.1, "highest_NQR_line_MHz": 15.8}}}, "ground_state": {"method": "r²SCAN+rVV10", "program": "dft", "energy_above_hull_meV_per_atom": 0, "magnetic_order": "none"}, "notes_on_the_results": {"notes": ["At Ir, a coarser mesh of k-points changes the gradient by 8%.", "By Löwdin's projections in the DFT code, Ir's d orbitals hold 7.95 electrons, and dxy + dx²−y² − (dxz + dyz)/2 − dz² is +0.03, with z along the axis of Vzz. These counts move charge from anions to cations, so they compare only between sites with like neighbours, and to about 0.03 electron. A positive imbalance makes Vzz more positive, but uneven p orbitals, which aren't counted, often outweigh it.", "The gradient at Ir is less sure than the known error says.", "At Th and I, a coarser mesh of k-points may change the gradient by up to a quarter, or by 0.04 × 10²¹ V/m² where it is small.", "Where the asymmetry is near 1, Vzz's sign and axis say little.", "The remaining notes are on the crystal's structure and ground state.", "The crystal's relaxation moved far from the starting structure.", "The crystal's structure is within 0.1 Å of space group R-3m.", "Learned potentials relaxed some other structures of this formula and put them higher, and DFT didn't calculate them, so one may still be lower."]}, "run_times": {"this_property": ["r²SCAN+rVV10 single point with electric field gradients (5 atoms, 2,400 k-points): 2.4 min on 4 vCPUs (Intel Xeon).", "r²SCAN+rVV10 single point with electric field gradients on a coarser k-mesh as a check (5 atoms, 1,125 k-points): 46 s on 4 vCPUs (Intel Xeon).", "r²SCAN+rVV10 single point (5 atoms, 576 k-points): 7 s on 16 vCPUs (AMD EPYC).", "Together these used 14 vCPU-minutes."]}}